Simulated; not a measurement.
{"formula": "RhPd5Pt6", "space_group": "Immm", "property": "magnetocrystalline anisotropy and orbital moments", "method": {"name": "r²SCAN with spin–orbit coupling, in the projected form, by second variation, summed by tetrahedra, without the spins' canting", "program": "dft", "known_error": "On 20 ferromagnetic metals in our tests, given their measured structures and orders, it had the measured easy direction for 16 and the anisotropy constant within a factor of two for 10, but another order can reverse its sign. r²SCAN has no unique form for spins that can tilt. On 60 random magnets with small cells, in the DFT code but with smearing, older PAW data and coarser k-meshes, the spin–orbit part in its multicollinear form, which we trust less, differed from the projected form's by a median of 21%, and had the other sign for 6."}, "notes": ["The anisotropy field is 2K/M, the magnetic hardness is √(K/μ₀M²), and the bound on the energy product is for a coercivity as large as that field.", "With so heavy an element, second variation can be a third off a self-consistent result.", "The anisotropy is for 0 K, and includes the dipolar energy. We haven't tested the orbital moments against measurements.", "An element's sites are numbered as they come in the structure.", "The remaining notes are on the crystal's structure and ground state.", "The magnetic orders were compared without spin–orbit coupling, which is strong on Rh, and can change which is lowest.", "r²SCAN can give a metal moments that are too large, or that the real one lacks, and can choose the wrong order."], "values": {"anisotropy_constant_MJ_per_m3": 4.68, "anisotropy_energy_meV_per_magnetic_atom": 5.3, "easy_axis": "b", "hard_axis": "c", "direction_is_clear_of_the_k_point_error": true, "anisotropy_field_T": 34, "magnetic_hardness_parameter": 7.06, "bound_on_the_energy_product_kJ_per_m3": 23, "spin_magnetisation_T": 0.34, "orbital_moments_μB": {"spins along b": {"Rh": 0.073, "Pd1": 0.005, "Pd2": 0.001, "Pd3": 0.006, "Pt1": 0.097, "Pt2": 0.107}, "spins along a": {"Rh": 0.047, "Pd1": -0.024, "Pd2": -0.011, "Pd3": -0.01, "Pt1": 0.135, "Pt2": 0.136}}}, "structure": {"cell": {"a": 3.896, "b": 7.903, "c": 11.721}, "sites": [["Rh", "2a", 0, 0, 0], ["Pd", "2d", 0.5, 0, 0.5], ["Pd", "4i", 0, 0, 0.3338], ["Pd", "4j", 0.5, 0, 0.1658], ["Pt", "4h", 0, 0.253, 0.5], ["Pt", "8l", 0, 0.2486, 0.1659]], "relaxed_in": "r²SCAN", "starting_structure": "a calculated one from the Alexandria database"}, "ground_state": {"method": "r²SCAN", "program": "dft", "energy_above_hull_meV_per_atom": 9, "magnetic_order": "ferromagnetic"}, "notes_on_the_results": {"notes": ["Spin–orbit coupling is added to the collinear state by second variation. In r²SCAN the spin moments within atomic spheres are Rh 1.22, Pd1 0.28, Pd2 0.40, Pd3 0.42, Pt1 0.37, Pt2 0.41 μB. The magnetic atoms are taken to be those of Rh.", "The easiest direction is b. Spins along a cost 5.27 meV per magnetic atom more, and along c, the hardest, 6.11. The barrier between the first two is K = 4.68 MJ/m³, to within about 0.28 from the k-points and how they are summed.", "In meV per magnetic atom, the energy along a less that along b is made of +4.63 from spin–orbit coupling in second variation with smearing, +0.64 from removing the smearing and +0.00 from the dipolar fields between the atoms (without a sample's shape). Half the change in each element's spin–orbit energy is Rh −1.60, Pd +0.30, Pt +2.92. That splits what two elements cause together equally between them, and would add up to the first part if second order were exact. Here the shares add up to +1.63, which is far from it, so they are at best a rough guide to which element causes the anisotropy.", "Orbital moments are means over a site's atoms, projected on orthogonalised (Löwdin) atomic orbitals, in second variation, and positive where parallel to the atom's spin.", "The dipolar part is summed over the spin density of the run without spin–orbit coupling. It leaves out each atom's field on itself, taking an atom to be all the points that lie nearest to it.", "In its projected form, r²SCAN sees the spin density only along the direction that is being tested, so a tilt of the spins away from that direction has no exchange field. Symmetry lets the spins cant when they lie along some of these directions. The projected form leaves out the energy of that canting, which can exceed the whole anisotropy, and reverse its sign.", "By the DFT code's own check, second variation's spin–orbit part may be off even in sign, through terms of higher order in the coupling or too coarse a k-mesh.", "The finest k-mesh has 10,125 points. The directions' energies are summed on it by tetrahedra, which have no smearing but converge more slowly with the k-mesh. The density, the spin and orbital moments and the elements' shares have a Gaussian smearing of 0.1 eV. The PAW data and the cutoff, of 627 eV, are the defaults of the DFT code.", "The remaining notes are on the crystal's structure and ground state.", "Spin–orbit coupling takes the ground state's largest spin moment from 1.22 to 0.84 μB."]}, "run_times": {"this_property": ["r²SCAN single point (12 atoms, 375 k-points, spin-polarised): 1.8 min on 8 vCPUs (Intel Xeon).", "NumPy and SciPy, dipolar sum over the spin density: 13 s on 8 vCPUs (Intel Xeon).", "r²SCAN single point with force-theorem magnetic anisotropy, continued from the converged state, 2 runs (12 atoms, 375 k-points, spin-polarised): 15 min (3,000-point k-mesh for the non-self-consistent bands) and 36 min (10,125-point k-mesh for the non-self-consistent bands) on 8 vCPUs (Intel Xeon).", "Together these used 7.0 vCPU-hours."]}}